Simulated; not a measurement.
{"material": "amorphous Si₈₄Sr₁₆ oxynitride with 74% N", "nominal_atomic_percent": {"N": 42.42, "O": 14.9, "Si": 35.85, "Sr": 6.83}, "how_its_cells_were_made": "The learned potential PET-MAD-S 1.6 cooled 6 melts of about 102 atoms (starting temperature 4000 to 4300 K) at 88 to 94 K/ps, with its pressure corrected to DFT's, to 45% of their starting temperature, and then to 300 K in a few ps. VASP, in r²SCAN+rVV10 without spin, then relaxed each glass's atoms and volume at 0 K. Springs kept the hot anions from pairing. So fast a quench leaves more disorder than a real glass has, and the composition may really crystallise or unmix.", "cell": "Number 2 of 6. One cell's values scatter about the glass's.", "atoms_in_the_cell": {"N": 44, "O": 15, "Si": 37, "Sr": 7}, "structure": {"method": "A learned potential's quench, last relaxed in r²SCAN+rVV10 by our DFT code.", "cubic_cell_side_angstrom": 10.914, "positions_angstrom": {"N": [[3.12, 4.55, 5.24], [5.25, 9.38, 0.89], [0.66, 0.77, 2.03], [7.13, 7.63, 1.22], [7.9, 7.95, 9.2], [3.1, 0.49, 3.38], [4.44, 6.45, 1.3], [6.03, 4.5, 5.79], [6.88, 8.84, 5.69], [2.04, 5.78, 9.76], [8.31, 2.72, 0.13], [3.78, 4.66, 8.0], [8.83, 4.11, 4.89], [10.49, 6.77, 8.94], [1.05, 5.08, 7.25], [10.54, 2.51, 6.87], [5.72, 0.66, 7.0], [0.8, 2.92, 4.35], [4.01, 3.84, 10.67], [5.73, 1.55, 10.4], [0.72, 0.46, 4.88], [1.21, 0.15, 8.56], [7.85, 10.75, 0.43], [4.91, 2.1, 2.03], [5.77, 0.06, 4.16], [3.07, 10.33, 6.19], [1.72, 3.02, 9.01], [9.62, 2.33, 3.23], [5.09, 8.26, 3.43], [5.78, 6.2, 9.86], [7.57, 9.41, 2.89], [6.27, 4.37, 1.03], [2.9, 1.24, 0.46], [4.94, 2.27, 4.8], [7.95, 6.28, 6.6], [10.13, 3.95, 9.25], [10.9, 5.5, 0.53], [1.82, 7.79, 7.48], [8.04, 2.38, 8.19], [4.34, 9.27, 8.09], [8.33, 5.53, 10.47], [7.85, 1.62, 5.48], [4.67, 4.57, 3.24], [9.81, 7.54, 2.02]], "O": [[2.2, 2.06, 6.68], [2.23, 9.0, 4.14], [2.24, 5.22, 1.6], [8.77, 4.82, 2.0], [10.05, 9.47, 9.14], [8.68, 7.39, 4.28], [9.44, 8.32, 6.82], [3.83, 7.77, 5.8], [10.8, 5.27, 3.32], [7.05, 3.01, 3.15], [9.38, 0.22, 7.35], [10.0, 1.23, 9.7], [3.68, 1.05, 8.49], [2.87, 6.7, 3.56], [1.6, 7.86, 0.56]], "Si": [[6.91, 9.59, 1.23], [9.05, 2.6, 9.47], [2.13, 1.48, 8.28], [3.12, 8.73, 7.0], [7.25, 6.88, 10.32], [7.21, 1.35, 0.18], [0.15, 1.44, 3.51], [8.14, 7.76, 5.85], [2.27, 10.57, 4.72], [0.35, 3.66, 8.01], [7.6, 4.97, 5.72], [5.09, 5.27, 0.14], [10.04, 5.89, 1.95], [4.66, 3.99, 4.9], [8.33, 7.9, 2.7], [2.92, 4.31, 9.4], [10.31, 3.84, 3.99], [9.41, 8.05, 8.48], [6.35, 9.36, 4.18], [6.14, 1.14, 5.48], [9.94, 5.52, 9.98], [0.87, 1.98, 5.77], [5.33, 7.86, 1.7], [1.57, 6.25, 0.43], [2.32, 0.78, 1.93], [3.54, 5.64, 2.52], [4.39, 2.12, 0.37], [4.67, 1.19, 3.49], [1.21, 6.52, 8.37], [5.73, 3.55, 2.41], [3.61, 7.99, 4.2], [7.91, 4.33, 0.69], [8.22, 2.63, 4.16], [2.7, 4.7, 6.76], [10.49, 0.05, 8.58], [4.27, 10.84, 7.36], [8.89, 1.75, 6.9]], "Sr": [[10.51, 9.52, 0.72], [0.63, 2.84, 0.42], [0.46, 7.14, 5.08], [7.04, 10.2, 8.54], [5.55, 6.75, 7.43], [5.64, 2.95, 8.21], [3.23, 9.53, 10.29]]}}, "density": {"method": "The volume that VASP's r²SCAN+rVV10 gave after the learned potential's quench.", "known_error": "It was 4% from the measured density (root mean square) in 45 oxide glasses and dense films.", "g_per_cm3": 3.2}, "thermal_conductivity": {"method": "Calculated by the harmonic theory of Allen and Feldman, in r²SCAN+rVV10 without spin, by our plane-wave PAW DFT code. That relaxed the cell's atoms again at its volume, to 0.003 eV/Å, and found its force constants by perturbation theory, at 500 eV and Γ. They were interpolated to 4×4×4 wavevectors, with the long-ranged forces of the Born charges. A mode's diffusivity sums its couplings to the others by the heat flux, and we gave that sum's delta function a Gaussian's standard deviation of 1.5 meV, which is four spacings of the lower half of the modes. The modes have Bose–Einstein statistics, and the structure is frozen at every temperature. Anharmonicity, the long free paths of sound waves, any electrons' heat and a film's interfaces are left out.", "known_error": "It usually reads low, and it failed its check on films. For about 55 bulk oxide glasses at room temperature, it gave a median 0.8 of the measured value, and 0.65 to 1.1 for eight in ten. About a quarter of those were measured as diffusivities, which we multiplied by our own heat capacities. For 19 oxide and nitride films the median was 0.8 too, but that range was 0.5 to 1.6, and it predicted the changes between one laboratory's films no better than assuming none. In–Zn and In–Ga–Zn oxides read 0.45 to 0.75, and no oxide of Hf or Zr could be checked. Other temperatures are nearly unchecked, and the cold values can be much lower still, as Si₃N₄'s was at 100 K.", "at_300_k_w_per_m_k": 0.925, "along_x_y_and_z_at_300_k_w_per_m_k": [0.952, 0.947, 0.877], "by_temperature_w_per_m_k": {"100 K": 0.374, "150 K": 0.575, "200 K": 0.727, "250 K": 0.84, "300 K": 0.925, "400 K": 1.04, "500 K": 1.11, "600 K": 1.16}}, "dielectric_response": {"method": "Perturbation theory in r²SCAN+rVV10 by our DFT code, on a shifted 2×2×2 mesh, with the ions' part from the harmonic modes at Γ. One soft mode can dominate that part in a cell.", "known_error": "These weren't themselves checked against measurements. In 356 oxide cells both constants were a median 2% above those of a method in VASP, whose static constant erred by about 25% against measured oxides. That one was 1.6 to 1.8 times too high for five of nine films with much La or Zr, and only 0.4 to 0.6 of the four highest measured constants, those of Nb₂O₅, SrTa₂O₆, LaLuO₃ and a bismuth borate.", "electronic_dielectric_constant": 3.64, "static_dielectric_constant": 9.8, "mean_born_charges_e": {"N": -2.31, "O": -2.0, "Si": 3.08, "Sr": 2.55}}, "run_times": ["r²SCAN+rVV10 relaxation, perturbation theory with a field and Allen–Feldman sums in our DFT code (103 atoms): 573 s on 16 vCPUs (AMD EPYC)."]}